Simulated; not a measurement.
{"what": "The passage of one NH₃ molecule from the gas through monolayer 1H-MoS₂ with a vacancy of one Mo and all its six S neighbours.", "series": ["Gases through monolayer 1H-MoS₂ with a vacancy of one Mo and all its six S neighbours (the gas changes)", "NH₃ through openings in monolayer 1H-MoS₂ (the opening changes)", "NH₃ through sheets with a vacancy of one metal and all its six chalcogen neighbours (the sheet changes)"], "method": "Plane-wave PAW DFT in VASP 6.6.1, with Gaussian smearing of 0.01 eV, and a correction of the energy for the cell's dipole. Structures, and every value that names no other method, are from r²SCAN+rVV10 on Γ alone, at its own lattice constant. Structures, paths and vibrations are on quicker settings (450 eV, coarser grids and softer datasets), and the values under energies are single points at 500 eV. At each minimum and top the next lower total moment was tried too. So was the next higher, if the free guest and the empty sheet have that much, if moments were opposed, or if the gap for turning a spin was under 1.2 eV. Where a low-lying state had two or more unpaired electrons on separate atoms, one start with those opposed was tried as well. The values of HSE06+D3(BJ), rev-vdW-DF2, RPBE+D3(0) are single points at those structures, from r²SCAN+rVV10's lowest spin state and any of another total within 0.4 eV, and not their own minima or saddles. D3 is added by the library dftd3, with no three-body term. Each value under energies includes the change that r²SCAN+rVV10 gave on a shifted 2×2 k-mesh. The periodic cell is neutral, with one guest, and the sheet free-standing, with no substrate or field. Spin is collinear, with no spin–orbit coupling. Energies are static, with no zero-point or thermal terms, except where they say so.", "search": "The learned potential PET-MAD-S 1.6 proposed the structures. It relaxed the gas from 36 random places and turns within the sheet, each at a fixed height and within 3.4 Å of the defect's middle, and from ten above it. From 6 of the lowest of those in which the gas and the sheet stayed whole, it pulled the gas out to both sides, which gave 6 whole ways through. r²SCAN+rVV10 followed the lowest from end to end, by our own optimiser: each image was relaxed across the path, with a spring to its proposed place, and the saddles of any highest humps were then converged with no spring. A saddle's order was tested only in the gas's own vibrations. Minima were relaxed in r²SCAN+rVV10 with every atom free and the cell fixed. No way was tried on which the gas comes out in pieces or changes atoms with the sheet, and reactions weren't searched for, so a lower route or minimum may exist.", "lab_check": "This kind missed four of its five marks against measurements, in r²SCAN+rVV10, one of them only for want of two rates. The barriers out of bilayer silica's cage for Ar, Kr and Xe are 1% under, 11% over and 22% over those that we infer from release temperatures on Ru (Zhong et al., Adv. Funct. Mater. 29, 1806583), so their rise from Ar to Xe is 57% too steep. Ten wells on graphene are 19% deeper in all than values scaled from graphite's, and neon's twice as deep. Three wells' heights are within 4%. Of twelve measured limits on rates through perfect sheets, ten are met, and for two we have no rate. We found no measured barrier for a known vacancy, boundary or hole, so those are unchecked.", "known_errors": "The search can miss a lower path or minimum. Eight random cases were searched again, harder and from another seed: seven gave the same within 2 meV, and one a top 16% higher. In cells 1.8 times as large, three cases on graphene and h-BN had tops and wells within 7%. The other functionals are at the main one's lattice constant, so part of their spread is strain. In graphene and h-BN, RPBE gains about 0.8 eV for each Å by which the sheet's bonds lengthen in all, which can be most of a low barrier, and rev-vdW-DF2 a third of that. On the chalcogenides that turns the relaxations' noise into up to 0.01 eV, or all of helium's well. ", "definitions": "Energies count from the free, relaxed gas and the empty sheet, unless they say otherwise. The path runs from above the sheet to below it. A height is that of the gas's centre of mass over the sheet's middle plane, as that lies about the opening. A well is a minimum in which the gas is whole, and none of its atoms lies within 1.2 times their covalent radii's sum of one of the sheet's. A minimum that fails that test counts as bonded, but for a noble gas's. The energy that is simply called the well's is that of the lowest before the path's first hump, or where the faces are alike, of any deeper one after its last, whose mirror image would come first. One within the opening is any between the first and last humps, and can lie outside the sheet. The contacts are the shortest, and the tightest for the atoms' covalent radii, and needn't be whole shells. An element's widening is the mean move, away from the gas and within the sheet's plane, of its atom that is nearest to the gas and any up to 0.3 Å further. A tilt is the angle of the line from its N to the mean of its H from the upward normal.", "empty_sheet": {"cell": "Mo26S48", "lattice_constant_A": 3.176, "faces_are_alike": true, "widest_straight_channel_radius_to_the_nuclei_A": 3.09, "cell_moment_muB": {"r²SCAN+rVV10": 6.0, "HSE06+D3(BJ)": 6.0, "rev-vdW-DF2": 6.0, "RPBE+D3(0)": 6.0}, "largest_opposed_moments_in_the_atoms'_spheres_muB": {"HSE06+D3(BJ)": [1.12, -0.21]}, "gap_between_the_cells_levels_at_Γ_eV": {"r²SCAN+rVV10": 0.27, "HSE06+D3(BJ)": 0.69}, "about": "It was relaxed from the lowest form that an earlier search, in our DFT code, had found from starts near the plain cut. One whose atoms have hopped to other sites could be lower.", "largest_move_as_the_opening_relaxed_A": 0.31}, "free_gas": {"bonds_A": ["N–H 1.015", "N–H 1.015", "N–H 1.015"], "moment_muB": 0}, "outcome": "There is no barrier to give, as no path gave a reliable top. The gas bonds to the opening on its way, so it may stay there, and block it or react further, instead of passing. The search met a minimum in which the gas has bonded to the sheet, 1.45 eV under the free gas in r²SCAN+rVV10, which includes any change in the sheet's own form.", "energies": {"bonded_minimum_over_the_free_gas_eV": {"r²SCAN+rVV10": -1.45, "HSE06+D3(BJ)": -1.65, "rev-vdW-DF2": -1.39, "RPBE+D3(0)": -1.14}}, "bonded_minimum": {"height_A": 1.56, "from_the_axis_A": 1.45, "tilt_degrees": 49, "own_bonds_A": ["N–H 1.035", "N–H 1.020", "N–H 1.034"], "closest_contacts_A": ["N to Mo 2.39", "N to Mo 2.39", "H to Mo 2.38", "H to Mo 2.39"], "bader_charge_e": 0.04, "largest_move_of_a_sheet_atom_A": 0.19, "cell_moment_muB": {"r²SCAN+rVV10": 2.0, "HSE06+D3(BJ)": 2.0, "rev-vdW-DF2": 2.0, "RPBE+D3(0)": 2.0}, "largest_opposed_moments_in_the_atoms'_spheres_muB": {"r²SCAN+rVV10": [0.77, -0.28], "HSE06+D3(BJ)": [0.88, -0.5], "rev-vdW-DF2": [0.54, -0.16], "RPBE+D3(0)": [0.61, -0.21]}, "gap_between_the_cells_levels_at_Γ_eV": {"r²SCAN+rVV10": 0.27, "HSE06+D3(BJ)": 0.77}}, "structures": {"about": "Cartesian positions in Å, from r²SCAN+rVV10, of the guest and then of 24 of the sheet's atoms about its way.", "cell": [[14.29, 8.25, 0.0], [-14.29, 8.25, 0.0], [0.0, 0.0, 17.0]], "empty": ["Mo 4.77 -2.74 0.00", "Mo 3.09 -0.19 0.00", "S 4.69 -0.92 1.57", "S 4.69 -0.92 -1.57", "S -2.93 1.67 1.52", "S -2.93 1.67 -1.52", "Mo -1.40 2.75 0.00", "Mo 1.40 2.75 0.00", "S 2.93 1.67 1.52", "S 2.93 1.67 -1.52", "S 1.55 4.52 1.56", "S 1.55 4.52 -1.56", "Mo 4.65 2.69 0.00", "Mo 0.00 -5.37 0.00", "Mo -1.74 -2.59 0.00", "S 0.00 -3.36 1.51", "S 0.00 -3.36 -1.51", "Mo 1.74 -2.59 0.00", "S 3.16 -3.60 1.58", "S 3.16 -3.60 -1.58", "S -3.16 -3.60 1.58", "S -3.16 -3.60 -1.58", "S -4.69 -0.92 1.57", "Mo -3.09 -0.19 0.00"], "bonded_minimum": ["N 1.30 -0.75 1.52", "H 0.34 -1.12 1.45", "H 1.67 -0.96 2.45", "H 1.14 0.26 1.45", "Mo 4.71 -2.72 0.03", "Mo 3.04 -0.04 0.04", "S 4.66 -0.88 1.58", "S 4.63 -0.89 -1.52", "S -2.86 1.65 1.52", "S -2.87 1.66 -1.49", "Mo -1.32 2.77 0.01", "Mo 1.43 2.80 -0.01", "S 3.00 1.84 1.55", "S 2.96 1.75 -1.53", "S 1.56 4.56 1.56", "S 1.57 4.55 -1.58", "Mo 4.69 2.72 -0.01", "Mo -0.01 -5.42 -0.01", "Mo -1.71 -2.64 -0.01", "S -0.09 -3.52 1.55", "S -0.03 -3.44 -1.53", "Mo 1.55 -2.61 0.04", "S 3.09 -3.60 1.58", "S 3.09 -3.56 -1.52", "S -3.17 -3.63 1.56", "S -3.15 -3.63 -1.58", "S -4.67 -0.95 1.57", "Mo -3.06 -0.24 0.01"]}, "run_times": ["r²SCAN+rVV10 relaxations of the perfect sheet's unit in VASP, at eight lattice constants (3 atoms): 1,317 s on 8 vCPUs (AMD EPYC).", "r²SCAN+rVV10 relaxation in VASP, with any trials of other spin states, 6 runs (74 to 78 atoms): 5,916 to 21,815 s each on 32 vCPUs (AMD EPYC, Intel Xeon).", "r²SCAN+rVV10 relaxation in VASP, with any trials of other spin states (4 atoms): 164 s on 8 vCPUs (AMD EPYC).", "a search for resting places and paths, by the learned potential PET-MAD-S 1.6 (78 atoms): 1,451 s on 8 vCPUs (Intel Xeon).", "r²SCAN+rVV10 relaxation of one image across its path, in VASP, 23 runs (78 atoms): 1,256 to 9,597 s each on 16 vCPUs (AMD EPYC, Intel Xeon).", "r²SCAN+rVV10 search for a saddle in VASP, with the guest's vibrations and any trials of other spin states there, 2 runs (78 atoms): 14,397 to 14,650 s each on 32 vCPUs (AMD EPYC, Intel Xeon).", "single points in VASP, with any trials of other spin states, by r²SCAN+rVV10, rev-vdW-DF2, RPBE+D3(0), 3 runs (74 to 78 atoms): 22,261 to 28,476 s each on 16 vCPUs (AMD EPYC, Intel Xeon).", "single points in VASP, with any trials of other spin states, by r²SCAN+rVV10, HSE06+D3(BJ), 3 runs (74 to 78 atoms): 18,447 to 50,018 s each on 32 vCPUs (AMD EPYC).", "single points in VASP, with any trials of other spin states, by r²SCAN+rVV10 (74 atoms): 21,162 s on 16 vCPUs (AMD EPYC).", "the guest's vibrations by finite differences, in r²SCAN+rVV10, in VASP (4 atoms): 1,007 s on 8 vCPUs (AMD EPYC).", "single points in VASP, with any trials of other spin states, by r²SCAN+rVV10, rev-vdW-DF2, RPBE+D3(0) (4 atoms): 273 s on 8 vCPUs (AMD EPYC).", "single points in VASP, with any trials of other spin states, by r²SCAN+rVV10, HSE06+D3(BJ) (4 atoms): 185 s on 8 vCPUs (AMD EPYC).", "single points in VASP, with any trials of other spin states, by r²SCAN+rVV10 (4 atoms): 69 s on 8 vCPUs (AMD EPYC)."]}